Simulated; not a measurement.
{"material": "amorphous SiO₂/largely crystalline HfO₂ with an oxide layer of 50% Ce and 50% Yb, at 3.6×10¹⁴ cations/cm²", "family": "thinner and thicker dipole layers between amorphous silica and largely crystalline hafnia", "design": {"dopant": "Ce", "codopant": "Yb", "share": 50, "cations": 4}, "added_cations_1e14_per_cm2": {"Ce": 1.81, "Yb": 1.81}, "method": "Learned potentials made this structure. NEP89 quenched the two films, and PET-MAD relaxed them, and then, with every mass set to 25 u, melted the middle of the stack at 5000 K, held it at 3200 K for 4.5 ps, cooled it to 1400 K in 9 ps and then to 100 K, and relaxed it. r²SCAN in VASP at 420 eV (PAW, Γ point, dipole correction) then relaxed it for up to 12 steps, towards 0.12 eV/Å. Atoms tagged 0 stayed where the potentials put them, and those tagged 2 moved as one body. A threshold shift is the vacuum step of a blank, which is the same stack with a layer of HfO₂, less this stack's. The learned potential is poor for open 4f shells, so it melted Lu in place of Yb, and only the DFT relaxation tells the two apart. There Yb is trivalent, with its 4f electrons held in the core, so their levels are left out of the gap. Our DFT code has no PAW file of Eu, Gd or Yb with 4f in the core, so VASP calculated these cells. The undoped ones are our DFT code's. The blank's layer has as many cations as this one. What HSE06 adds to the blank is taken from a blank with eight. No cell was tested for whether bonds still join the silica to the hafnia.", "check_against_measurements": "At this dose the method failed its check. With La, Al and Y, mean shifts from the blank were 0.165 V off, where predicting no shift gives 0.166, though the three came out in the measured order. From the stack with no layer, which wasn't the check's zero, they were 0.05 V off. The measured values were interpolated or scaled from other doses, and the other elements and quantities are unchecked at this one. No measured shift was compared for Ce. No measured shift was compared for Yb.", "limits": "There is no silicon channel, gate metal or fixed charge, and the layer was put at the interface by hand. The potentials have no explicit long-range electrostatics. PET-MAD's energies favour large dipoles more than r²SCAN's do, so it probably exaggerates differences between layers. The slab's free faces can set its gap. The melt's height is fixed by an assumed volume for each oxide, which the added thickness mostly repeats.", "note": "This is one small glass. Its step scatters from glass to glass by 0.6 to 1.2 V, depending on the layer, so only the mean of many is a prediction. A state's shares are of its weight inside VASP's PAW spheres, and another division would give other shares.", "zero_of_the_shifts": "The blank only adds HfO₂ to HfO₂, which should shift nothing, yet its vacuum step lies 0.21 ± 0.05 V from that of the stack with no layer, for an unknown cause. So the zero of these shifts is unsure by about that much, and those from the blank were mostly more negative than the measured ones.", "threshold_shift_of_all_cells_V": {"mean": -0.228, "standard_error": 0.074, "cells": 122, "mean_from_the_stack_with_no_layer": -0.015}, "left_out_of_the_mean_because": "the gap was under 0.2 eV", "r2SCAN": {"vacuum_step_hafnia_less_silica_eV": -1.934, "slab_gap_eV": 0.032, "highest_filled_state_shares": {"O": 0.99, "Si": 0.01, "Hf": 0.0, "Yb": 0.0, "Ce": 0.0}, "lowest_empty_state_shares": {"O": 0.01, "Si": 0.0, "Hf": 0.0, "Yb": 0.0, "Ce": 0.99}, "threshold_shift_V": 0.563, "largest_force_left_eV_per_angstrom": 5.809, "dopants": {"Ce": {"effective_coordination_number": 3.76, "oxygen_bond_angstrom": 2.28, "share_of_its_oxygens_on_Si": 0.5, "share_of_its_oxygens_on_Hf": 0.83}, "Yb": {"effective_coordination_number": 4.06, "oxygen_bond_angstrom": 2.132, "share_of_its_oxygens_on_Si": 0.5, "share_of_its_oxygens_on_Hf": 0.75}}, "Si_O_Si_bridges": 41, "oxygens_on_one_Si": 14, "O_O_bonds": 0}, "structure_from_the_learned_potentials": {"cell_angstrom": [10.5, 10.5, 28.0], "elements": "O O O O O O O O O Si O O Si Si O Si Si Si O O O O O O O Si O O O O O Si O O O O O O O O O O Si Si Si O Si O O O Si O O O Si Si O O Si Si Si O Si O Si Si O O Si O Si Si O Hf O O O O O O O Hf Hf O O O Hf Hf O Hf O O O Hf Hf O Hf O O O Hf O O O O O O Hf O O O O Hf O O Hf O Hf Hf O O O O Hf O Hf O O O O O Hf O Hf Hf O Hf Hf O Hf O Hf O O Yb O O O Ce O O O Yb Ce O", "tags": "10010001001010111010110111011000110111100011001000000010111011111011000022212112122111212112221111111212121121222111112212211211122222122122212211111111111", "positions_angstrom": [[1.944, 2.671, 9.993], [7.977, 2.748, 6.885], [0.426, 9.484, 7.467], [3.642, 0.669, 10.008], [2.584, 2.646, 5.758], [4.185, 0.449, 6.219], [9.515, 9.741, 5.281], [1.838, 5.864, 10.021], [2.039, 4.202, 7.784], [7.746, 1.691, 8.081], [0.99, 9.572, 11.56], [6.371, 1.012, 7.624], [3.067, 1.9, 9.114], [0.568, 9.525, 5.841], [8.078, 6.694, 16.159], [5.08, 4.302, 9.185], [2.367, 5.824, 11.574], [9.56, 9.828, 8.255], [5.699, 1.137, 11.465], [1.297, 8.131, 5.344], [8.66, 5.896, 10.178], [4.302, 2.927, 8.657], [8.597, 4.931, 5.644], [9.082, 7.893, 11.659], [7.41, 2.183, 9.627], [1.502, 3.068, 11.49], [0.085, 3.268, 6.256], [3.547, 4.297, 17.569], [3.911, 6.51, 11.648], [8.351, 9.051, 7.5], [9.152, 0.88, 8.085], [5.559, 10.349, 6.877], [7.423, 3.757, 14.689], [7.928, 5.685, 12.686], [2.138, 6.81, 7.519], [9.206, 10.296, 12.48], [9.613, 9.525, 9.813], [5.366, 3.733, 10.763], [2.599, 4.222, 11.924], [9.245, 4.48, 8.228], [2.243, 1.184, 7.91], [7.773, 6.522, 7.595], [8.042, 6.705, 11.42], [4.465, 0.09, 11.259], [9.147, 3.828, 6.719], [1.614, 5.299, 5.461], [7.955, 2.204, 14.898], [8.038, 7.598, 5.258], [1.598, 0.23, 5.508], [6.657, 4.666, 8.854], [1.607, 3.85, 6.266], [4.051, 5.562, 8.777], [10.165, 6.702, 6.624], [6.602, 9.758, 5.737], [6.504, 2.466, 10.941], [1.216, 6.734, 6.184], [8.42, 2.203, 16.445], [9.282, 2.125, 13.995], [5.205, 7.554, 11.727], [2.69, 1.112, 6.341], [6.384, 10.375, 15.427], [3.408, 10.49, 12.522], [9.84, 9.319, 11.389], [4.947, 9.047, 11.212], [1.773, 0.115, 12.551], [8.066, 5.465, 8.775], [9.667, 7.574, 18.173], [7.346, 3.098, 12.161], [8.619, 6.443, 6.222], [5.19, 9.317, 8.109], [2.451, 5.576, 8.532], [8.099, 9.102, 5.888], [5.553, 4.047, 20.925], [4.083, 7.548, 22.312], [2.788, 2.301, 22.687], [4.182, 1.923, 18.669], [5.23, 9.298, 22.738], [9.82, 4.978, 14.629], [6.51, 7.029, 10.903], [8.083, 4.049, 20.735], [1.088, 8.178, 16.178], [6.67, 5.798, 21.215], [1.419, 2.301, 21.212], [1.474, 5.283, 16.255], [9.87, 4.044, 17.654], [2.824, 7.047, 14.703], [1.42, 9.3, 21.21], [5.304, 3.913, 18.572], [10.481, 2.298, 22.739], [2.542, 0.584, 18.502], [1.346, 5.833, 19.05], [2.789, 9.302, 22.684], [2.787, 5.804, 22.686], [4.083, 0.548, 22.315], [1.396, 4.217, 17.987], [6.071, 7.928, 17.134], [3.516, 5.614, 15.904], [7.734, 9.372, 15.606], [6.042, 0.564, 16.807], [5.561, 5.83, 19.163], [8.102, 8.562, 17.671], [2.833, 7.55, 20.727], [1.423, 9.398, 19.038], [5.228, 5.797, 22.737], [5.496, 5.862, 15.418], [8.038, 5.8, 22.691], [6.739, 2.249, 19.116], [5.626, 0.538, 18.681], [0.303, 4.05, 20.925], [6.698, 9.218, 19.117], [0.304, 7.55, 20.924], [10.482, 9.299, 22.738], [9.334, 7.549, 22.317], [9.871, 7.954, 14.219], [1.228, 2.242, 18.845], [6.472, 7.513, 15.155], [1.375, 10.17, 14.066], [0.696, 6.616, 14.558], [4.082, 4.047, 22.315], [8.083, 0.549, 20.733], [6.764, 4.237, 17.344], [8.04, 2.301, 22.692], [8.085, 7.548, 20.733], [9.09, 3.95, 12.997], [3.356, 7.194, 17.494], [6.671, 2.3, 21.217], [4.137, 9.666, 18.78], [8.972, 10.384, 17.891], [2.582, 0.249, 16.643], [2.833, 0.55, 20.729], [5.555, 0.55, 20.925], [9.336, 0.548, 22.316], [0.304, 0.549, 20.921], [1.418, 5.801, 21.211], [8.425, 4.723, 16.36], [5.23, 2.298, 22.742], [6.671, 9.299, 21.215], [1.135, 7.68, 18.071], [5.557, 7.548, 20.924], [9.333, 4.049, 22.319], [8.039, 9.302, 22.69], [4.856, 7.7, 18.693], [2.831, 4.05, 20.731], [10.48, 5.8, 22.74], [2.864, 9.191, 15.301], [0.033, 3.708, 11.701], [5.734, 7.314, 13.251], [1.494, 1.694, 12.348], [9.088, 1.821, 18.506], [6.888, 1.063, 14.449], [1.302, 6.388, 12.629], [5.238, 9.348, 14.944], [9.72, 9.955, 14.416], [5.528, 4.677, 13.299], [3.943, 4.228, 14.373]]}, "structure_after_r2SCAN": {"cell_angstrom": [10.5, 10.5, 28.0], "elements": "O O O O O O O O O Si O O Si Si O Si Si Si O O O O O O O Si O O O O O Si O O O O O O O O O O Si Si Si O Si O O O Si O O O Si Si O O Si Si Si O Si O Si Si O O Si O Si Si O Hf O O O O O O O Hf Hf O O O Hf Hf O Hf O O O Hf Hf O Hf O O O Hf O O O O O O Hf O O O O Hf O O Hf O Hf Hf O O O O Hf O Hf O O O O O Hf O Hf Hf O Hf Hf O Hf O Hf O O Yb O O O Ce O O O Yb Ce O", "tags": "10010001001010111010110111011000110111100011001000000010111011111011000022212112122111212112221111111212121121222111112212211211122222122122212211111111111", "positions_angstrom": [[1.938, 2.627, 10.057], [7.977, 2.748, 6.885], [0.426, 9.484, 7.467], [3.699, 0.68, 10.047], [2.584, 2.646, 5.758], [4.185, 0.449, 6.219], [9.515, 9.741, 5.281], [1.892, 5.866, 10.059], [2.039, 4.202, 7.784], [7.746, 1.691, 8.081], [1.043, 9.664, 11.632], [6.371, 1.012, 7.624], [3.061, 1.884, 9.148], [0.568, 9.525, 5.841], [8.202, 6.708, 16.263], [5.084, 4.313, 9.207], [2.441, 5.832, 11.618], [9.56, 9.828, 8.255], [5.748, 1.201, 11.54], [1.297, 8.131, 5.344], [8.645, 5.895, 10.193], [4.287, 2.934, 8.72], [8.597, 4.931, 5.644], [9.146, 7.921, 11.692], [7.419, 2.196, 9.641], [1.54, 3.09, 11.554], [0.085, 3.268, 6.256], [3.737, 4.313, 17.662], [3.991, 6.513, 11.72], [8.351, 9.051, 7.5], [9.152, 0.88, 8.085], [5.559, 10.349, 6.877], [7.52, 3.806, 14.783], [8.007, 5.72, 12.752], [2.138, 6.81, 7.519], [9.272, 10.301, 12.578], [9.662, 9.566, 9.841], [5.418, 3.782, 10.799], [2.665, 4.226, 11.957], [9.245, 4.48, 8.228], [2.243, 1.184, 7.91], [7.773, 6.522, 7.595], [8.108, 6.729, 11.46], [4.516, 0.151, 11.33], [9.147, 3.828, 6.719], [1.614, 5.299, 5.461], [8.03, 2.24, 14.986], [8.038, 7.598, 5.258], [1.598, 0.23, 5.508], [6.657, 4.666, 8.854], [1.607, 3.85, 6.266], [4.051, 5.562, 8.777], [10.165, 6.702, 6.624], [6.602, 9.758, 5.737], [6.56, 2.519, 10.982], [1.216, 6.734, 6.184], [8.553, 2.2, 16.509], [9.328, 2.157, 14.038], [5.261, 7.585, 11.831], [2.69, 1.112, 6.341], [6.492, 10.354, 15.497], [3.461, 10.609, 12.591], [9.898, 9.371, 11.434], [5.001, 9.098, 11.373], [1.824, 0.19, 12.653], [8.066, 5.465, 8.775], [9.836, 7.586, 18.254], [7.399, 3.166, 12.211], [8.619, 6.443, 6.222], [5.19, 9.317, 8.109], [2.451, 5.576, 8.532], [8.099, 9.102, 5.888], [5.844, 4.045, 20.989], [4.374, 7.545, 22.376], [3.078, 2.298, 22.751], [4.411, 1.903, 18.724], [5.52, 9.295, 22.802], [9.927, 4.987, 14.726], [6.56, 7.055, 11.01], [8.373, 4.046, 20.799], [1.26, 8.192, 16.326], [6.96, 5.795, 21.28], [1.709, 2.298, 21.276], [1.635, 5.288, 16.36], [10.063, 4.001, 17.709], [2.964, 7.044, 14.82], [1.711, 9.297, 21.274], [5.478, 3.927, 18.671], [10.772, 2.295, 22.803], [2.805, 0.573, 18.584], [1.544, 5.828, 19.13], [3.079, 9.3, 22.749], [3.077, 5.801, 22.75], [4.374, 0.545, 22.379], [1.561, 4.222, 18.056], [6.229, 7.942, 17.234], [3.673, 5.637, 16.024], [7.819, 9.333, 15.586], [6.275, 0.445, 16.941], [5.718, 5.832, 19.256], [8.286, 8.533, 17.673], [3.124, 7.547, 20.792], [1.657, 9.4, 19.124], [5.518, 5.794, 22.802], [5.627, 5.872, 15.514], [8.328, 5.798, 22.756], [6.986, 2.22, 19.188], [5.861, 0.538, 18.794], [0.594, 4.048, 20.99], [7.027, 9.27, 19.167], [0.595, 7.547, 20.989], [10.772, 9.297, 22.802], [9.624, 7.546, 22.382], [10.065, 7.97, 14.367], [1.476, 2.217, 18.891], [6.566, 7.523, 15.266], [1.472, 10.218, 14.171], [0.856, 6.602, 14.666], [4.372, 4.044, 22.38], [8.374, 0.547, 20.797], [6.933, 4.288, 17.454], [8.33, 2.299, 22.757], [8.375, 7.546, 20.798], [9.17, 3.988, 13.101], [3.544, 7.202, 17.585], [6.961, 2.297, 21.282], [4.391, 9.653, 18.907], [9.307, 10.267, 17.597], [2.828, 0.211, 16.745], [3.123, 0.547, 20.793], [5.846, 0.547, 20.99], [9.626, 0.545, 22.38], [0.595, 0.547, 20.986], [1.709, 5.798, 21.276], [8.579, 4.739, 16.468], [5.52, 2.296, 22.806], [6.962, 9.296, 21.279], [1.299, 7.684, 18.192], [5.848, 7.546, 20.989], [9.624, 4.046, 22.383], [8.329, 9.299, 22.755], [5.022, 7.7, 18.78], [3.121, 4.047, 20.795], [10.771, 5.797, 22.804], [2.951, 9.18, 15.396], [0.085, 3.764, 11.801], [5.795, 7.307, 13.353], [1.523, 1.766, 12.482], [9.385, 1.619, 18.495], [6.929, 1.113, 14.576], [1.421, 6.389, 12.727], [5.321, 9.325, 15.065], [9.821, 9.961, 14.519], [5.635, 4.711, 13.338], [4.052, 4.287, 14.446]]}, "run_times": ["melt and quench of 2 cells with the learned potential PET-MAD, 64 runs (155 atoms): 1,972 to 4,486 s each on 4 vCPUs (AMD EPYC, Intel Xeon).", "r²SCAN relaxation in VASP, 128 runs (155 atoms): 1,279 to 12,850 s each on 16 vCPUs (AMD EPYC, Intel Xeon).", "HSE06 single point in VASP, 4 runs (155 atoms): 1,274 to 2,523 s each on 16 vCPUs (AMD EPYC, Intel Xeon)."]}